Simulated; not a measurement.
{"formula": "CaY2Pd", "space_group": "P4/mmm", "property": "orbital make-up of the electronic states", "method": {"name": "r²SCAN, with Löwdin's projections of the states", "program": "our DFT code", "known_error": "In our tests on 61 crystals, our DFT code and VASP agreed within 0.05 eV on a centre and 1 point on a share nine times in ten, but another choice of orbitals often changes a share by 10 to 60% of itself, and typically moves a centre by 0.1 eV, or by 0.3 for an early metal's d and 0.7 for a metal's p."}, "notes": ["Our DFT code projects the states on free atoms' orbitals, made orthogonal by Löwdin's method, and our own script averages over energy, so counts and shares are approximate.", "A shell's centre is the mean energy of the middle 80% of its filled states, over all its element's atoms, and its marks are the means around their 10% and 90% points. Its count includes its share of the bonds, so a formally empty shell has one too.", "Energies are from the Fermi level, and states are counted down to −12 eV, or −17 for Y 4d. A shell may have gaps between its marks, so its centre is a mean and needn't be a level. Weight in a distant band can pull a mark far out, and the centre too.", "Densities of states are of both spins, and are converged to about 5%, except beside narrow peaks and in dips. Those at the Fermi level are averaged over about 0.1 eV, so beside a steep edge they take in its tail.", "The rest of the states lies in shells that aren't named, such as most elements' outer s, or in no orbital, as between the atoms. Most metals' empty p shells aren't projected on, so their neighbours' counts and shares take in part of that weight.", "The empty d shell of Ca is projected on for the shares, and not for the counts.", "The d shells of Ca and Y are wide enough to take in part of the neighbours' states, so their weight in the filled states and at the Fermi level can be too high."], "values": {"filled_shells": {"Y 4d": {"electrons_per_atom": 2.0, "centre_eV": -1.65, "lower_mark_eV": -3.8, "upper_mark_eV": -0.2}, "Pd 4d": {"electrons_per_atom": 9.3, "centre_eV": -3.55, "lower_mark_eV": -4.1, "upper_mark_eV": -2.6}}, "states_at_the_fermi_level_per_eV_per_atom": 0.89, "mean_states_per_eV_per_atom_in_ranges_from_the_fermi_level": {"−1.5 to 0 eV": 0.73, "−0.3 to 0 eV": 0.9, "0 to 0.3 eV": 0.97, "0 to 1.5 eV": 1.32}, "shares_at_the_fermi_level_percent": {"Y 4d": 54, "Ca 3d": 16, "Pd 4d": 6, "the rest": 24}, "states_at_the_fermi_level_per_eV_per_atom_of_its_element": {"Ca 3d": 0.56, "Y 4d": 0.97, "Pd 4d": 0.21}}, "structure": {"cell": {"a": 3.553, "c": 9.396}, "sites": [["Ca", "1a", 0, 0, 0], ["Y", "2h", 0.5, 0.5, 0.3232], ["Pd", "1b", 0, 0, 0.5]], "relaxed_in": "r²SCAN", "starting_structure": "a calculated one from the Alexandria database"}, "ground_state": {"method": "r²SCAN", "program": "our DFT code", "energy_above_hull_meV_per_atom": 96, "magnetic_order": "none"}, "notes_on_the_results": {"notes": ["Within 1.5 eV of the Fermi level the density of states, per eV and atom and averaged over about 0.1 eV, is highest (2.21) at +0.85 eV. It stays above half of that from +0.23 to +1.23 eV. Within 1.5 eV of the Fermi level it is lowest (0.45) at −0.65 eV."]}, "run_times": {"this_property": ["Our DFT code, r²SCAN single point with density of states, 2 runs (4 atoms, 400 k-points, 2,527-point k-mesh for the density of states): 11 s each on 4 vCPUs (AMD EPYC).", "Of these, the runs added for the analysis of the shells (methods run: r²SCAN) used 44 vCPU-seconds.", "Of these, the runs added for the analysis of the Fermi level (methods run: r²SCAN) used 44 vCPU-seconds.", "A calculation may also rest on runs that weren't added for it."]}}